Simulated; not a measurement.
{"material": "Al0.67Sc0.33N with Ga on 16.7% of the cation sites, as a (0001) film at -3% biaxial strain", "wanted": "its permittivity, stiffness and piezoelectric constants", "series": ["Al0.67Sc0.33N with 8 X on cation sites, in a cell of 48 formula units, as a film at -3% strain: the element X changes", "Al0.67Sc0.33N with n Ga on cation sites, in a cell of 48 formula units, as a film at -3% strain: the number n changes", "Al0.67Sc0.33N with 8 Ga on cation sites, in a cell of 48 formula units, as a film: the strain changes"], "method": "Plane-wave PAW DFT in our DFT code, at 0 K, in a neutral periodic cell of 48 formula units, Al24Sc16Ga8N48, with a smooth cutoff centred at 570 eV (510 in HSE06). Structures were searched with the learned potential PET-MAD, and relaxed on the forces of r²SCAN+rVV10. The cations are in one fixed quasi-random arrangement. The film is a bulk cell with no surfaces, whose plane is held at this strain from the same composition's stress-free wurtzite phase (positive is tensile). Its height is free. Values in r²SCAN, PBEsol and LDA are each relaxed again in that functional, on its own lattice. Gaps are between the last filled and the first empty level on four k-points that include Γ, after a search for lower electronic states, and HSE06's are on the r²SCAN+rVV10 structures. Optical permittivities and Born charges are by perturbation theory, on k-points that our DFT code refines. The ions' harmonic response, the stiffness and the Berry phases are by finite differences on the k-point (¼, ¼, ¼).", "definitions": "Permittivities are relative and at fixed strain, stiffnesses are at fixed field, and piezoelectric constants are the proper ones. All are those of one domain, with no part from moving walls, hopping defects or a change of phase. Axis 3 is c, from a cation to the anion that it bonds along c, and the tensors are averaged about it. d33f = e33/C33 and e31f = e31 − e33·C13/C33 are a clamped film's, kt² = e33²/(e33² + ε₀·ε33·C33), and the sound speed is the longitudinal one at open circuit. Stiffnesses are the slopes of the stress in the strained state, and C13 is that of σ3. The effective polar frequency is that at which one vibration with all the Born charges' strength would give the ions' part of the permittivity. The shifts are means along axis 3, for a field or a strain along it, and linearity is tested only there. Coordinations are Hoppe's effective ones.", "known_errors": ["Mean errors of r²SCAN+rVV10 against measurements at room temperature, with marks that were set beforehand: undoped wurtzites' stiffness, 5% on 15 values (mark 10%); undoped wurtzites' piezoelectric constants, 17% on 6 values (mark 20%); undoped wurtzites' static permittivity, 8% on 5 values (mark 15%); AlScN's stiffness, 5% on 14 values (mark 10%) and 8% on 6 changes with doping (mark 50%); AlScN's piezoelectric constants e, 10% on 11 values (mark 20%) and 22% on 2 changes with doping (mark 50%); AlScN's piezoelectric constants d, 13% on 7 values (mark 30%); d33 in wurtzite alloys other than AlScN, 57% on 4 values (mark 30%), which misses; their gain in d33, 37% on 6 changes with doping (mark 50%); AlN alloys' coupling, 36% on 7 values (mark 30%) and 65% on 2 changes with doping (mark 50%), which misses; AlN alloys' sound speed, 6% on 5 values (mark 7%) and 20% on 3 changes with doping (mark 50%); AlN alloys' static permittivity, 19% on 8 values (mark 20%); wurtzites' optical permittivity, 12% on 11 values (mark 10%) and 37% on 5 changes with doping (mark 50%), which misses.", "For AlN and its alloys alone, the sizes were off by these amounts: static permittivity −35 to +15% (9 values); constants e −13 to +24% (14 values); constants d −22 to +28% (9 values); coupling −4 to +94% (7 values); stiffness −16 to +14% (19 values); optical permittivity −6 to −3% (3 values).", "Most alloys' measured values are films' or resonators', and laboratories differ by up to about half, so that error may not all be the method's. Strained films, GaN's piezoelectric constants and hosts other than AlN, GaN and ZnO weren't checked against measurements.", "Against denser k-meshes, in three alloys, the semilocal permittivities, stiffnesses and e33 moved by 0.2% at most, and the shears' e by under 2%.", "In 8 polar cells VASP, along our DFT code's patterns of shifts, differed on average by 12.6% in the ions' part of ε33, 1.2% in e33 and 0.3% in C33.", "In 12 nitride alloys, the standard deviation between two or three quasi-random arrangements was 0 to 8% in e33, 1 to 12% in d33f and 0 to 5% in ε33."], "phases": {"wurtzite": {"static_permittivity_33": {"r²SCAN+rVV10": 11.27, "r²SCAN": 11.32, "PBEsol": 11.94, "LDA": 11.71}, "static_permittivity_11": {"r²SCAN+rVV10": 9.46, "r²SCAN": 9.48, "PBEsol": 10.04, "LDA": 9.85}, "optical_permittivity_33": {"r²SCAN+rVV10": 5.33, "r²SCAN": 5.31, "PBEsol": 5.81, "LDA": 5.76}, "optical_permittivity_11": {"r²SCAN+rVV10": 5.13, "r²SCAN": 5.11, "PBEsol": 5.58, "LDA": 5.53}, "e33_C_per_m2": {"r²SCAN+rVV10": 1.31, "r²SCAN": 1.23, "PBEsol": 1.33, "LDA": 1.44}, "e31_C_per_m2": {"r²SCAN+rVV10": -0.76, "r²SCAN": -0.74, "PBEsol": -0.76, "LDA": -0.79}, "e15_C_per_m2": {"r²SCAN+rVV10": -0.48, "r²SCAN": -0.47, "PBEsol": -0.48, "LDA": -0.5}, "d33f_pm_per_V": {"r²SCAN+rVV10": 4.38, "r²SCAN": 4.1, "PBEsol": 4.75, "LDA": 4.99}, "e31f_C_per_m2": {"r²SCAN+rVV10": -1.37, "r²SCAN": -1.3, "PBEsol": -1.4, "LDA": -1.51}, "thickness_coupling_kt2_percent": {"r²SCAN+rVV10": 5.4, "r²SCAN": 4.8, "PBEsol": 5.7, "LDA": 6.5}, "C33_GPa": {"r²SCAN+rVV10": 300, "r²SCAN": 301, "PBEsol": 280, "LDA": 289}, "C11_GPa": {"r²SCAN+rVV10": 332, "r²SCAN": 332, "PBEsol": 313, "LDA": 326}, "C12_GPa": {"r²SCAN+rVV10": 170, "r²SCAN": 167, "PBEsol": 164, "LDA": 174}, "C13_GPa": {"r²SCAN+rVV10": 139, "r²SCAN": 136, "PBEsol": 136, "LDA": 145}, "C44_GPa": {"r²SCAN+rVV10": 74, "r²SCAN": 74, "PBEsol": 68, "LDA": 71}, "sound_speed_along_c_km_per_s": {"r²SCAN+rVV10": 8.95, "r²SCAN": 8.96, "PBEsol": 8.68, "LDA": 8.75}, "gap_eV": {"r²SCAN+rVV10": 3.9, "r²SCAN": 3.92, "PBEsol": 3.47, "LDA": 3.46, "HSE06": 4.79}, "lattice_constants_A": {"r²SCAN+rVV10": [3.172, 5.215], "r²SCAN": [3.174, 5.227], "PBEsol": [3.175, 5.215], "LDA": [3.152, 5.166]}, "what_explains_them_in_r²SCAN+rVV10": {"c_over_a": 1.644, "mean_u": 0.378, "least_and_most_buckling_of_a_column_A": [0.47, 0.75], "volume_per_cation_site_A3": 22.72, "density_g_per_cm3": 3.955, "by_element": {"Al": {"coordination": 4.0, "bond_A": 1.884, "bader_charge_e": 2.5, "born_charge_11_33_e": [2.63, 2.7], "shift_against_N_pm_per_MV_per_cm": 0.21, "shift_against_N_pm_per_percent_of_strain": 0.59}, "Sc": {"coordination": 4.0, "bond_A": 2.05, "bader_charge_e": 1.87, "born_charge_11_33_e": [3.06, 3.17], "shift_against_N_pm_per_MV_per_cm": 0.32, "shift_against_N_pm_per_percent_of_strain": 1.88}, "Ga": {"coordination": 4.0, "bond_A": 1.941, "bader_charge_e": 1.64, "born_charge_11_33_e": [2.62, 2.82], "shift_against_N_pm_per_MV_per_cm": 0.26, "shift_against_N_pm_per_percent_of_strain": 0.63}, "N": {"coordination": 3.8, "bond_A": 1.933, "bader_charge_e": -2.14, "born_charge_11_33_e": [-2.77, -2.88]}}, "mean_stress_in_the_plane_GPa": -10.1, "effective_polar_frequency_11_33_per_cm": [619, 547], "ions'_part_of_the_permittivity_33": {"linear": 5.94, "between fields of ±1 MV/cm": 5.94}, "with_the_ions_clamped": {"e33_C_per_m2": -0.81, "C33_GPa": 410}, "ions'_part_of_e33_C_per_m2": {"linear": 2.12, "between strains of ±0.5%": 2.12}}}}, "changes": {"from": "Al0.67Sc0.33N with Ga on 16.7% of the cation sites, as a (0001) film at 0% biaxial strain", "the wurtzite phase's static permittivity along c": {"r²SCAN+rVV10": -1.78, "r²SCAN": -1.71, "PBEsol": -1.97, "LDA": -2.01, "methods_agree_on_the_sign": "yes"}, "the wurtzite phase's e33, in C/m²": {"r²SCAN+rVV10": -1.03, "r²SCAN": -1.0, "PBEsol": -1.1, "LDA": -1.16, "methods_agree_on_the_sign": "yes"}, "the wurtzite phase's d33 with its plane clamped, in pm/V": {"r²SCAN+rVV10": -6.41, "r²SCAN": -6.04, "PBEsol": -7.58, "LDA": -7.98, "methods_agree_on_the_sign": "yes"}, "the wurtzite phase's thickness coupling kt², in %": {"r²SCAN+rVV10": -12.5, "r²SCAN": -11.6, "PBEsol": -13.9, "LDA": -15.2, "methods_agree_on_the_sign": "yes"}, "the wurtzite phase's C33, in GPa": {"r²SCAN+rVV10": 83, "r²SCAN": 81, "PBEsol": 83, "LDA": 89, "methods_agree_on_the_sign": "yes"}}, "r²SCAN+rVV10_structure_of_the_wurtzite_phase": {"cell_A": [[9.515, 0.0, 0.0], [0.0, 10.987, 0.0], [0.0, 0.0, 10.43]], "fractional_positions": {"Al": "0.9989 0.0087 0.9978; 0.1658 0.2441 0.0005; 0.9973 0.1604 0.2463; 0.9949 0.0069 0.5008; 0.9950 0.1664 0.7509; 0.1592 0.9253 0.2548; 0.9924 0.4963 0.5086; 0.9958 0.6687 0.7458; 0.1598 0.9203 0.7487; 0.3332 0.1675 0.2567; 0.5047 0.4092 0.2556; 0.5094 0.2506 0.4945; 0.3363 0.4960 0.0073; 0.4998 0.7484 0.9981; 0.5074 0.9205 0.2553; 0.5096 0.7505 0.5031; 0.5039 0.9140 0.7446; 0.8326 0.2447 0.9958; 0.6699 0.1623 0.2559; 0.8330 0.2482 0.5028; 0.6721 0.1633 0.7438; 0.8367 0.9225 0.2541; 0.6741 0.4998 0.5032; 0.8384 0.9218 0.7462", "Sc": "0.1629 0.4100 0.2460; 0.9967 0.4947 0.9891; 0.1567 0.7547 0.0015; 0.1613 0.7543 0.4976; 0.3326 0.9961 0.0069; 0.5034 0.2524 0.0072; 0.3370 0.0011 0.4875; 0.3322 0.1634 0.7431; 0.5068 0.4142 0.7473; 0.3376 0.6715 0.2408; 0.3355 0.4969 0.4943; 0.3345 0.6702 0.7564; 0.6684 0.9994 0.9966; 0.8312 0.4105 0.2533; 0.8306 0.7543 0.9947; 0.6674 0.6701 0.2522", "Ga": "0.1564 0.2512 0.5003; 0.1636 0.4140 0.7541; 0.9954 0.6714 0.2583; 0.6727 0.9999 0.5017; 0.8325 0.4118 0.7474; 0.6624 0.4989 0.0001; 0.8308 0.7526 0.5049; 0.6710 0.6697 0.7480", "N": "0.9981 0.0011 0.1837; 0.1649 0.2314 0.1837; 0.9910 0.1665 0.4320; 0.1489 0.4173 0.4427; 0.9994 0.0056 0.6844; 0.1502 0.2506 0.6874; 0.9996 0.1712 0.9358; 0.1806 0.4068 0.9456; 0.9957 0.5106 0.1848; 0.1571 0.7632 0.2026; 0.9875 0.6557 0.4446; 0.1496 0.9293 0.4332; 0.9987 0.5032 0.6935; 0.1544 0.7568 0.6983; 0.9951 0.6648 0.9229; 0.1545 0.9284 0.9305; 0.3355 0.0004 0.2153; 0.5031 0.2438 0.2075; 0.3351 0.1847 0.4394; 0.5197 0.4124 0.4377; 0.3325 0.9841 0.6889; 0.5143 0.2403 0.6755; 0.3282 0.1682 0.9414; 0.4946 0.4238 0.9425; 0.3457 0.4885 0.1912; 0.5058 0.7690 0.1759; 0.3469 0.6758 0.4408; 0.5169 0.9078 0.4349; 0.3261 0.4967 0.6901; 0.5104 0.7552 0.6823; 0.3365 0.6606 0.9612; 0.4992 0.9036 0.9251; 0.6697 0.0015 0.1999; 0.8325 0.2350 0.1798; 0.6720 0.1674 0.4383; 0.8333 0.4122 0.4542; 0.6697 0.9986 0.6920; 0.8344 0.2437 0.6852; 0.6740 0.1704 0.9246; 0.8190 0.4046 0.9357; 0.6567 0.4939 0.1863; 0.8397 0.7632 0.1936; 0.6671 0.6629 0.4505; 0.8397 0.9192 0.4384; 0.6783 0.5066 0.6826; 0.8377 0.7576 0.6935; 0.6547 0.6631 0.9359; 0.8465 0.9275 0.9263"}}, "run_times": ["one phase's search with PET-MAD, and its r²SCAN+rVV10 relaxations in our DFT code, 2 runs (96 atoms): 183 to 266 s each on 4 vCPUs (AMD EPYC).", "one phase's r²SCAN+rVV10 relaxations in our DFT code as a clamped film, with starts and steps from PET-MAD (96 atoms): 134 s on 8 vCPUs (AMD EPYC).", "r²SCAN+rVV10 relaxations and responses to fields and strains, for 1 phase, in our DFT code (96 atoms): 724 s on 16 vCPUs (AMD EPYC).", "the phases relaxed again in r²SCAN, in our DFT code, with steps from PET-MAD (96 atoms): 90 s on 8 vCPUs (AMD EPYC).", "r²SCAN relaxations and responses to fields and strains, for 1 phase, in our DFT code (96 atoms): 468 s on 16 vCPUs (AMD EPYC).", "the phases relaxed again in PBEsol, in our DFT code, with steps from PET-MAD (96 atoms): 56 s on 8 vCPUs (AMD EPYC).", "PBEsol relaxations and responses to fields and strains, for 1 phase, in our DFT code (96 atoms): 247 s on 16 vCPUs (AMD EPYC).", "the phases relaxed again in LDA, in our DFT code, with steps from PET-MAD (96 atoms): 103 s on 8 vCPUs (AMD EPYC).", "LDA relaxations and responses to fields and strains, for 1 phase, in our DFT code (96 atoms): 189 s on 16 vCPUs (AMD EPYC).", "HSE06 single points in our DFT code, with a search for lower electronic states (96 atoms): 11 s on one H200."]}